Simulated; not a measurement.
{"material": "amorphous SiO₂/largely crystalline HfO₂ with an oxide layer of Ti, at 3.6×10¹⁴ cations/cm²", "family": "thinner and thicker dipole layers between amorphous silica and largely crystalline hafnia", "design": {"dopant": "Ti", "codopant": null, "share": 50, "cations": 4}, "added_cations_1e14_per_cm2": {"Ti": 3.63}, "method": "Learned potentials made this structure. NEP89 quenched the two films, and PET-MAD relaxed them, and then, with every mass set to 25 u, melted the middle of the stack at 5000 K, held it at 3200 K for 4.5 ps, cooled it to 1400 K in 9 ps and then to 100 K, and relaxed it. r²SCAN at 500 eV (PAW, Γ point, dipole correction) then relaxed it for up to 12 steps, towards 0.12 eV/Å. Atoms tagged 0 stayed where the potentials put them, and those tagged 2 moved as one body. The undoped stacks' and crystalline oxides' values were calculated beforehand in the DFT code, with the same PAW files. A threshold shift is the vacuum step of a blank, which is the same stack with a layer of HfO₂, less this stack's. The blank's layer has as many cations as this one. What HSE06 adds to the blank is taken from a blank with eight. No cell was tested for whether bonds still join the silica to the hafnia.", "check_against_measurements": "At this dose the method failed its check. With La, Al and Y, mean shifts from the blank were 0.165 V off, where predicting no shift gives 0.166, though the three came out in the measured order. From the stack with no layer, which wasn't the check's zero, they were 0.05 V off. The measured values were interpolated or scaled from other doses, and the other elements and quantities are unchecked at this one. Measured with Ti alone, in other stacks: about +0.25 V for 1 nm of its oxide (Maeng et al., Applied Physics Letters 96, 082905, 2010).", "limits": "There is no silicon channel, gate metal or fixed charge, and the layer was put at the interface by hand. The potentials have no explicit long-range electrostatics. PET-MAD's energies favour large dipoles more than r²SCAN's do, so it probably exaggerates differences between layers. The slab's free faces can set its gap. The melt's height is fixed by an assumed volume for each oxide, which the added thickness mostly repeats.", "note": "This is one small glass. Its step scatters from glass to glass by 0.6 to 1.2 V, depending on the layer, so only the mean of many is a prediction. A state's shares are as the DFT code divides it among the atoms, and another division would give other shares.", "zero_of_the_shifts": "The blank only adds HfO₂ to HfO₂, which should shift nothing, yet its vacuum step lies 0.21 ± 0.05 V from that of the stack with no layer, for an unknown cause. So the zero of these shifts is unsure by about that much, and those from the blank were mostly more negative than the measured ones. This layer's mean shift is negative from the blank and positive from the stack with no layer, so the calculation doesn't show which way it moves a threshold.", "threshold_shift_of_all_cells_V": {"mean": -0.083, "standard_error": 0.065, "cells": 126, "mean_from_the_stack_with_no_layer": 0.122}, "r2SCAN": {"vacuum_step_hafnia_less_silica_eV": -1.308, "slab_gap_eV": 3.306, "highest_filled_state_shares": {"Si": 0.0, "O": 0.95, "Hf": 0.05, "Ti": 0.0}, "lowest_empty_state_shares": {"Si": 0.01, "O": 0.21, "Hf": 0.02, "Ti": 0.75}, "threshold_shift_V": -0.013, "largest_force_left_eV_per_angstrom": 0.048, "dopants": {"Ti": {"effective_coordination_number": 4.4, "oxygen_bond_angstrom": 1.876, "share_of_its_oxygens_on_Si": 0.38, "share_of_its_oxygens_on_Hf": 0.56}}, "Si_O_Si_bridges": 41, "oxygens_on_one_Si": 14, "O_O_bonds": 0}, "structure_from_the_learned_potentials": {"cell_angstrom": [10.5, 10.5, 28.0], "elements": "Si Si O O O O Si Si O Si Si Si O O Si O O O O O Si Si Si O Si Si O O Si Si O Si O O O O O Si Si O O O O O O O O O O O Si O Si O O O Si O O O Si O O O O O O O O Si Si O O O O O Hf Hf Hf O O O Hf O O O O O Hf O Hf O Hf O O O O Hf O O Hf O Hf Hf Hf O O Hf Hf O Hf O O O O O Hf O O O O O Hf Hf Hf O Hf O Hf O O O O O O Hf O O O O O Hf O Hf O O O O Ti Ti Ti O O Ti O O", "tags": "111011101000100000101010100111110001000011100110010010100101111001100101112111111212122221212121122212221112112222121112212121122211112222221121111111111111", "positions_angstrom": [[1.461, 9.514, 15.033], [8.132, 1.02, 9.276], [2.051, 5.736, 9.726], [2.651, 1.291, 7.338], [3.566, 2.502, 19.108], [9.917, 9.289, 11.758], [3.573, 9.254, 12.947], [8.625, 1.405, 6.229], [8.201, 7.471, 12.675], [2.862, 2.906, 7.269], [1.826, 6.92, 8.621], [10.411, 3.842, 6.179], [2.049, 8.132, 15.763], [6.499, 3.457, 7.502], [7.624, 4.631, 7.546], [4.256, 3.054, 6.347], [7.015, 5.874, 6.722], [8.949, 10.359, 5.806], [4.847, 10.136, 13.53], [7.37, 8.236, 5.68], [0.011, 0.178, 11.096], [3.783, 0.12, 7.376], [2.549, 4.218, 10.088], [3.461, 9.398, 6.344], [8.336, 8.796, 11.734], [7.291, 8.768, 8.887], [8.755, 1.414, 7.872], [0.371, 3.7, 13.288], [0.067, 3.145, 11.806], [7.797, 3.893, 10.383], [5.802, 3.527, 14.995], [5.148, 3.925, 11.985], [2.096, 7.242, 5.475], [6.136, 8.044, 7.996], [7.091, 1.838, 5.742], [6.521, 4.381, 11.23], [9.135, 4.276, 7.092], [0.604, 6.722, 5.963], [6.324, 7.329, 6.533], [3.176, 3.6, 8.727], [1.632, 5.95, 14.268], [2.197, 9.818, 13.62], [7.514, 2.32, 9.998], [7.843, 4.937, 9.11], [9.776, 2.42, 5.597], [7.724, 8.203, 10.334], [1.698, 8.31, 9.44], [1.421, 3.504, 6.762], [3.222, 7.095, 7.798], [9.21, 3.841, 11.197], [3.409, 7.758, 6.32], [8.639, 8.682, 7.927], [7.864, 6.576, 13.987], [4.869, 7.239, 5.811], [3.488, 9.161, 11.342], [10.0, 7.893, 5.698], [8.78, 8.806, 6.279], [1.524, 0.088, 10.497], [7.026, 10.352, 9.134], [6.484, 7.147, 14.596], [7.411, 3.689, 14.858], [5.451, 2.38, 12.467], [1.27, 3.456, 10.739], [5.224, 0.85, 7.151], [3.758, 9.966, 8.837], [10.448, 1.52, 12.003], [3.804, 4.026, 11.073], [0.204, 5.249, 5.342], [0.657, 6.54, 7.58], [2.641, 9.523, 9.984], [5.748, 2.313, 6.63], [9.447, 0.422, 9.941], [7.835, 4.034, 16.384], [1.089, 2.4, 15.806], [7.945, 2.539, 22.653], [7.056, 9.892, 14.864], [7.31, 4.245, 18.273], [3.497, 4.458, 18.866], [5.55, 7.873, 18.289], [5.974, 9.703, 18.953], [4.235, 5.786, 15.706], [2.695, 6.044, 22.646], [9.084, 7.767, 18.785], [10.386, 2.542, 22.595], [0.979, 9.692, 19.026], [7.947, 6.038, 22.648], [2.688, 9.543, 22.65], [10.34, 7.795, 20.639], [9.091, 7.791, 22.225], [7.806, 2.264, 14.166], [6.504, 9.539, 21.125], [0.919, 2.307, 18.755], [9.092, 0.788, 22.227], [0.253, 4.951, 16.31], [7.618, 4.286, 20.836], [7.659, 8.104, 17.344], [6.504, 6.164, 19.011], [3.838, 0.79, 22.226], [5.091, 0.789, 20.641], [7.62, 0.787, 20.839], [2.347, 1.769, 17.301], [5.091, 7.788, 20.639], [3.839, 7.792, 22.222], [3.841, 4.291, 22.227], [9.659, 0.873, 18.664], [9.266, 0.279, 16.819], [10.416, 9.097, 14.815], [1.255, 6.044, 21.119], [6.556, 0.943, 13.318], [3.601, 7.489, 18.315], [6.505, 6.038, 21.124], [7.619, 7.79, 20.837], [5.091, 4.289, 20.642], [10.342, 0.79, 20.64], [10.484, 7.833, 17.362], [10.388, 6.043, 22.593], [0.405, 6.827, 15.592], [5.181, 4.413, 17.695], [1.515, 5.525, 19.0], [2.369, 7.794, 20.831], [2.37, 0.793, 20.834], [2.636, 3.899, 17.17], [6.504, 2.536, 21.126], [8.629, 9.203, 15.92], [1.252, 9.544, 21.12], [8.79, 9.654, 19.226], [5.028, 1.063, 18.557], [10.383, 9.544, 22.595], [1.255, 2.542, 21.122], [2.694, 2.543, 22.651], [3.357, 0.002, 18.189], [8.972, 2.862, 18.544], [5.021, 8.707, 16.439], [4.852, 5.133, 13.029], [5.13, 9.539, 22.593], [9.092, 4.287, 22.223], [5.136, 2.539, 22.599], [5.137, 6.043, 22.599], [7.94, 9.539, 22.658], [2.37, 4.292, 20.836], [6.447, 2.482, 19.004], [0.039, 4.296, 18.282], [10.341, 4.288, 20.637], [2.261, 8.88, 17.771], [9.012, 5.58, 18.575], [7.481, 10.13, 12.163], [3.089, 3.864, 14.532], [8.982, 7.045, 15.079], [1.26, 3.893, 14.875], [3.57, 5.846, 14.128], [4.385, 3.816, 16.031], [3.988, 7.842, 13.668], [7.854, 4.962, 13.902], [5.528, 8.648, 14.797], [1.779, 10.486, 16.278], [4.345, 1.922, 16.693]]}, "structure_after_r2SCAN": {"cell_angstrom": [10.5, 10.5, 28.0], "elements": "Si Si O O O O Si Si O Si Si Si O O Si O O O O O Si Si Si O Si Si O O Si Si O Si O O O O O Si Si O O O O O O O O O O O Si O Si O O O Si O O O Si O O O O O O O O Si Si O O O O O Hf Hf Hf O O O Hf O O O O O Hf O Hf O Hf O O O O Hf O O Hf O Hf Hf Hf O O Hf Hf O Hf O O O O O Hf O O O O O Hf Hf Hf O Hf O Hf O O O O O O Hf O O O O O Hf O Hf O O O O Ti Ti Ti O O Ti O O", "tags": "111011101000100000101010100111110001000011100110010010100101111001100101112111111212122221212121122212221112112222121112212121122211112222221121111111111111", "positions_angstrom": [[1.526, 9.759, 15.014], [8.115, 1.039, 9.279], [2.052, 5.744, 9.722], [2.651, 1.291, 7.338], [3.658, 2.763, 19.105], [9.963, 9.339, 11.738], [3.611, 9.404, 12.92], [8.625, 1.405, 6.229], [8.239, 7.594, 12.691], [2.862, 2.906, 7.269], [1.826, 6.92, 8.621], [10.411, 3.842, 6.179], [2.119, 8.382, 15.747], [6.499, 3.457, 7.502], [7.624, 4.631, 7.546], [4.256, 3.054, 6.347], [7.015, 5.874, 6.722], [8.949, 10.359, 5.806], [4.906, 10.271, 13.46], [7.37, 8.236, 5.68], [0.03, 0.24, 11.092], [3.783, 0.12, 7.376], [2.552, 4.231, 10.085], [3.461, 9.398, 6.344], [8.373, 8.883, 11.714], [7.291, 8.768, 8.887], [8.755, 1.414, 7.872], [0.401, 3.808, 13.264], [0.08, 3.188, 11.808], [7.789, 3.905, 10.389], [5.843, 3.807, 14.958], [5.146, 4.013, 11.99], [2.096, 7.242, 5.475], [6.136, 8.044, 7.996], [7.091, 1.838, 5.742], [6.529, 4.432, 11.233], [9.135, 4.276, 7.092], [0.604, 6.722, 5.963], [6.324, 7.329, 6.533], [3.176, 3.6, 8.727], [1.639, 6.159, 14.225], [2.257, 10.018, 13.588], [7.477, 2.339, 9.989], [7.843, 4.937, 9.11], [9.776, 2.42, 5.597], [7.746, 8.237, 10.34], [1.697, 8.317, 9.437], [1.421, 3.504, 6.762], [3.222, 7.095, 7.798], [9.2, 3.835, 11.202], [3.409, 7.758, 6.32], [8.639, 8.682, 7.927], [7.931, 6.741, 14.025], [4.869, 7.239, 5.811], [3.482, 9.217, 11.328], [10.0, 7.893, 5.698], [8.78, 8.806, 6.279], [1.522, 0.133, 10.446], [7.026, 10.352, 9.134], [6.548, 7.309, 14.639], [7.457, 3.863, 14.848], [5.445, 2.486, 12.51], [1.267, 3.473, 10.722], [5.224, 0.85, 7.151], [3.758, 9.966, 8.837], [10.492, 1.564, 12.029], [3.8, 4.067, 11.077], [0.204, 5.249, 5.342], [0.657, 6.54, 7.58], [2.63, 9.544, 9.968], [5.748, 2.313, 6.63], [9.439, 0.492, 9.965], [7.893, 4.203, 16.373], [1.084, 2.67, 15.886], [8.021, 2.819, 22.639], [7.075, 10.094, 14.843], [7.392, 4.497, 18.255], [3.584, 4.718, 18.86], [5.622, 8.138, 18.282], [6.046, 9.97, 18.941], [4.238, 6.018, 15.652], [2.771, 6.324, 22.633], [9.171, 8.024, 18.774], [10.463, 2.822, 22.582], [1.049, 10.009, 18.988], [8.023, 6.318, 22.634], [2.765, 9.823, 22.637], [10.417, 8.075, 20.625], [9.168, 8.071, 22.212], [7.81, 2.42, 14.166], [6.581, 9.819, 21.112], [1.021, 2.581, 18.776], [9.169, 1.068, 22.214], [0.331, 5.206, 16.302], [7.694, 4.566, 20.822], [7.744, 8.377, 17.349], [6.573, 6.432, 18.997], [3.915, 1.07, 22.212], [5.167, 1.069, 20.627], [7.696, 1.067, 20.826], [2.427, 2.028, 17.312], [5.168, 8.068, 20.625], [3.915, 8.072, 22.209], [3.917, 4.571, 22.214], [9.754, 1.095, 18.648], [9.295, 0.49, 16.813], [10.48, 9.332, 14.811], [1.332, 6.324, 21.106], [6.616, 1.057, 13.288], [3.668, 7.78, 18.311], [6.581, 6.318, 21.111], [7.695, 8.07, 20.824], [5.167, 4.569, 20.629], [10.418, 1.07, 20.626], [10.585, 8.086, 17.372], [10.464, 6.323, 22.579], [0.478, 7.069, 15.584], [5.253, 4.697, 17.668], [1.59, 5.791, 18.985], [2.445, 8.074, 20.818], [2.446, 1.073, 20.82], [2.724, 4.15, 17.181], [6.58, 2.816, 21.112], [8.678, 9.436, 15.888], [1.329, 9.824, 21.107], [8.871, 9.912, 19.244], [5.106, 1.322, 18.548], [10.459, 9.824, 22.581], [1.332, 2.822, 21.109], [2.77, 2.823, 22.638], [3.433, 0.27, 18.162], [9.065, 3.114, 18.538], [5.08, 8.931, 16.42], [4.84, 5.275, 12.976], [5.206, 9.819, 22.58], [9.168, 4.567, 22.209], [5.212, 2.819, 22.586], [5.214, 6.323, 22.585], [8.017, 9.819, 22.645], [2.446, 4.572, 20.822], [6.516, 2.755, 18.992], [0.121, 4.541, 18.27], [10.418, 4.568, 20.624], [2.326, 9.152, 17.743], [9.088, 5.834, 18.55], [7.54, 10.236, 12.129], [3.092, 4.057, 14.544], [9.048, 7.257, 15.097], [1.264, 4.098, 14.858], [3.569, 6.017, 14.07], [4.441, 4.074, 16.022], [4.02, 8.008, 13.666], [7.95, 5.132, 13.909], [5.564, 8.803, 14.774], [1.863, 10.755, 16.233], [4.414, 2.192, 16.68]]}, "run_times": ["melt and quench of 2 cells with the learned potential PET-MAD, 64 runs (156 atoms): 2,020 to 5,730 s each on 4 vCPUs (AMD EPYC, Intel Xeon).", "r²SCAN relaxation, 128 runs (156 atoms): 102 to 724 s each on 16 vCPUs (AMD EPYC, Intel Xeon).", "HSE06 single point, 4 runs (156 atoms): 364 to 575 s each on 16 vCPUs (AMD EPYC)."]}